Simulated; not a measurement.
{"formula": "La2O2Se", "space_group": "I4/mmm", "property": "large polarons", "method": {"name": "r²SCAN, by Fröhlich's model and Feynman's solution of it, from the band masses, the Born charges and the vibrations at Γ", "program": "dft", "known_error": "In our tests on six simple semiconductors and halides, the electrons' coupling lay within 20% of the value that follows from measurements in five (listed by Devreese, arXiv:cond-mat/0004497) and was half of it in CuCl (whose measured phonon we took from memory), and holes, edges of d or f bands and compounds of Pb, Bi or Po weren't tested."}, "notes": ["Spin–orbit coupling is left out. Where an edge is made of the levels of Se, other than s levels, it can change that carrier's mass severalfold, and the other values change with the mass.", "Masses are in electron masses, at the polar phonons' energy from each band edge, and α is the Fröhlich coupling. The model leaves out short-range forces, which can trap a carrier whatever its α.", "Here k is in the reciprocal vectors of the cell that is given.", "The remaining notes are on the crystal's structure and ground state.", "The gap in r²SCAN is typically 20 to 30% too narrow, by our tests."], "values": {"electron_frohlich_coupling": 2.84, "electron_polaron_binding_meV": 111, "electron_polaron_mass_m_e": 2.0, "hole_frohlich_coupling": 3.35, "hole_polaron_binding_meV": 132, "hole_polaron_mass_m_e": null, "mean_longitudinal_polar_phonon_meV": 38}, "structure": {"cell": {"a": 4.024, "c": 12.777}, "sites": [["La", "4e", 0, 0, 0.3473], ["O", "4d", 0, 0.5, 0.25], ["Se", "2a", 0, 0, 0]], "relaxed_in": "r²SCAN", "starting_structure": "a calculated one from the Alexandria database"}, "ground_state": {"method": "r²SCAN", "program": "dft", "energy_above_hull_meV_per_atom": 0, "magnetic_order": "none"}, "notes_on_the_results": {"notes": ["ε∞ is 5.55 and ε₀ is 25.0, and 1/ε∞ − 1/ε₀, as a mean over directions, is 0.139. The longitudinal polar modes that screen most lie between 14 and 66 meV. One mean stands for them only roughly.", "Electrons, at the zone-boundary point k = (0, 0, 1): the conductivity mass is 0.94, and α uses ⟨√m⟩² = 1.0. Summed over the polar modes, α is 2.84, and with a mean phonon of 38 meV the length √(ħ/2mω) is 9.9 Å. The polaron is bound by 111 meV, and its mass is 2.0. With the band's anisotropy, the coupling adds to the polaron's mass, to first order, as α = 3.59 would in a round band. By direction and band, the masses run from about 0.55 to 8.6 or more, so one mass stands for them only roughly. The band is no ellipsoid, and by a rough estimate its warping could change the polaron's mass by a tenth to a fifth. At 0.49 Å⁻¹ from this edge the band is still within 0.05 eV of it, so these carriers' values are rough.", "Holes, at Γ: the conductivity mass is 0.79, and α uses ⟨√m⟩² = 1.4, over 2 bands. Summed over the polar modes, α is 3.35, and with a mean phonon of 38 meV the length √(ħ/2mω) is 8.4 Å. The polaron is bound by 132 meV, and its mass is 2.2. With the band's anisotropy, the coupling adds to the polaron's mass, to first order, as α = 4.78 would in a round band. The bands' mixing, which is left out, would make the polaron heavier. By direction and band, the masses run from about 0.24 to 28 or more, so one mass stands for them only roughly. The conductivity mass and the polaron's mass are unsure, since they depend on how the band is interpolated and averaged between the calculated directions. The band is no ellipsoid, and by a rough estimate its warping could change the polaron's mass by over a fifth. So the polaron's mass counts as no value.", "Each band within 0.12 eV of an edge is calculated out to 0.4 Å⁻¹ from it, and interpolated smoothly between the calculated directions. The conductivity mass is from the carriers' mean squared speed in those bands, by Boltzmann's weights. Their kT is set to two fifths of the phonons' energy, so that a parabolic band's current would be carried at that energy.", "For the coupling and the range of masses, a band is taken as a parabola in each direction, which understates α and the polaron's mass where it flattens further out. Where it doesn't reach the phonons' energy, the parabola is fitted where it comes nearest to that, and is rough. In the coupling, a split-off band counts by its Boltzmann factor at 300 K, or is left out if it's over 0.04 eV away and flat in some direction. A polaron's mass is the conductivity mass times the factor that Feynman's whole solution gives for the ellipsoid that best fits its band."]}, "run_times": {"this_property": ["r²SCAN DFPT Γ-point phonons, permittivity and Born charges with their ground state (5 atoms, 100 k-points, further k-points of its own for the field's response): 54 s on 4 vCPUs (Intel Xeon).", "r²SCAN single point with band energies, 2 runs (5 atoms, 100 k-points, bands at 49 k-points): 9 to 16 s each on 4 vCPUs (Intel Xeon).", "r²SCAN single point with band energies (5 atoms, 100 k-points, bands at 169 k-points): 12 s on 4 vCPUs (Intel Xeon).", "Together these used 6.1 vCPU-minutes."]}}